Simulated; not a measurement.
{"formula": "RbSe2IO8", "space_group": "C2/m", "property": "spin–orbit splittings at the band edges", "method": {"name": "r²SCAN with spin–orbit coupling", "program": "dft", "known_error": "In our tests on 11 semiconductors with no atom heavier than tellurium, r²SCAN's split-off energies were typically 5% under the measured ones (in Carrier and Wei, arXiv:cond-mat/0403409), while its gaps are usually too narrow, and its spin splittings have had only one test against measurement (Sakano et al., arXiv:1205.3005)."}, "notes": ["The bands, and so the gap, were made self-consistent with spin–orbit coupling, with no atom moved.", "The crystal has an inversion, which with time reversal keeps every level twofold, so no band's spins are split.", "Coordinates of k are in the reciprocal axes of the conventional cell.", "The remaining notes are on the crystal's structure and ground state.", "The gap in r²SCAN is typically 20 to 30% too narrow, by our tests."], "values": {"r²SCAN_gap_without_the_coupling_eV": 2.62, "r²SCAN_gap_with_the_coupling_eV": 2.63, "valence_top_at": "near k = (0.1, 0.61, −0.26)", "conduction_bottom_at": "near k = (0.33, 0, 0.25)", "valence_spin_splitting_meV": 0, "valence_spin_splitting_coefficient_α_eV_Å": 0, "conduction_spin_splitting_meV": 0, "conduction_spin_splitting_coefficient_α_eV_Å": 0}, "structure": {"cell": {"a": 11.367, "b": 5.458, "c": 7.366, "beta": 117.61}, "sites": [["Rb", "2a", 0, 0, 0], ["Se", "4i", 0.2061, 0, 0.67], ["I", "2d", 0, 0.5, 0.5], ["O", "4i", 0.1749, 0, 0.4328], ["O", "4i", 0.358, 0, 0.8452], ["O", "8j", 0.1253, 0.2366, 0.7187]], "relaxed_in": "r²SCAN", "starting_structure": "a calculated one from the Alexandria database"}, "ground_state": {"method": "r²SCAN", "program": "dft", "energy_above_hull_meV_per_atom": 30, "magnetic_order": "none"}, "notes_on_the_results": {"notes": ["Without the coupling, neither edge is a threefold level that lies clear of the other bands, so no split-off energy is given."]}, "run_times": {"this_property": ["r²SCAN+SOC single point with band energies (12 atoms, 48 k-points, with a search for the band edges over many further k-points): 17 s on 16 vCPUs (Intel Xeon)."]}}